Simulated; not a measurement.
{"formula": "CuSCN", "space_group": "P6_3mc", "property": "point defect", "of": {"defect": "Mg on Cu's site"}, "method": {"name": "r²SCAN supercell at one k-point, searched from several starting structures in PBEsol, corrected for its size, and set against HSE06's band edges", "program": "VASP 6.6.1, with our DFT code for the band edges and the permittivity, and pydefect 0.10.1 for the correction", "known_error": "Twenty donors' levels were 0.15 eV from measured ones on average, but the seven deeper than 0.1 eV were 0.4 off and the worst 1.4; formation energies were 0.5 eV off for Schottky and Frenkel pairs, nearly all in halides, and a like calculation of neutral oxygen vacancies was 0.8 eV off."}, "notes": ["Charges from +1 to −1 were calculated, in a supercell of 56 atoms whose images lie 10.0 Å apart. There, at one mean-value k-point, away from Γ, VASP relaxed eleven defect structures with PBEsol, and then, with r²SCAN, the best at each charge that the defect held. A relaxation stops, often at its first step in the second functional, once it is predicted to gain under 4 meV more in the first or 8 meV in the second, and that gain is counted. One that runs out of steps may have up to 50 meV left. The size correction (after Kumagai and Oba) uses a static permittivity of 4.8 to 6.4 by axis.", "This Mg has its usual valence at a charge of +1, so at −1 the last electrons may be trapped on the host's atoms beside it, or lie in its own 3s shell. Only the nearest neighbours are listed, so longer bonds may be left out. HSE06 often makes so wide a gap too narrow, by a few tenths of an eV or, in the widest, by over 2 eV, so levels may lie further from one edge or both than is given, and one just inside the true gap may be missed. The edges' error also passes into the formation energies of charged states, and of those with a shallow or localised carrier.", "The remaining notes are on the crystal's structure and ground state.", "r²SCAN puts Cu's and Ag's filled d levels too high, so such a compound's gap is typically 0.6 to 1.1 eV too narrow, and can close."], "caution": "Some of these results are doubtful; see the notes after them.", "values": {"host_band_gap_eV": 3.2, "stable_charges": [1, -1], "further_charges_may_be_stable": true, "transition_levels": [{"charges": "+1/-1", "above_valence_band_eV": 1.28, "below_conduction_band_eV": 1.92}], "formation_energy_with_fermi_level_at_valence_band_top_eV": {"+1": 0.45, "-1": 3.0}, "formation_energy_with_fermi_level_in_mid_gap_eV": 1.4, "growth_for_these_energies": {"chemical_potentials_from_elements_at_0_K_eV": {"Mg": -3.02, "Cu": -0.25}, "in_equilibrium_with": ["the phases into which the crystal would decompose, in its place", "solid CuS from our own calculations", "solid MgS from the Materials Project"]}}, "structure": {"cell": {"a": 3.789, "c": 10.915}, "sites": [["Cu", "2b", "1/3", "2/3", 0], ["C", "2b", "1/3", "2/3", 0.2793], ["N", "2b", "1/3", "2/3", 0.1726], ["S", "2b", "1/3", "2/3", 0.4315]], "relaxed_in": "r²SCAN", "starting_structure": "a calculated one from the Materials Project"}, "ground_state": {"method": "r²SCAN", "program": "our DFT code", "energy_above_hull_meV_per_atom": 286, "magnetic_order": "none"}, "notes_on_the_results": {"notes": ["Aligned by the mean electrostatic potential, HSE06's valence-band top lies 0.64 eV below r²SCAN's, and its conduction-band bottom 0.36 eV above r²SCAN's, whose gap is 2.20 eV with the supercell's settings. Unless it is said below, a deep level stays put while those edges move, so its depth changes by that edge's shift.", "The level (+1/−1) takes more than one electron at once, but there the charge 0 lies 0.04 eV higher with its hole self-trapped (and its self-interaction taken out), so near that a negative U isn't shown.", "At a charge of +1, it has 1 N at 1.96 Å and 3 S at 2.47 Å, where Cu had 1 N at 1.88 Å and 3 S at 2.31 Å. At a charge of −1, it has 1 N at 2.18 Å, 1 C at 2.26 Å and 3 S at 2.35 to 2.59 Å, where Cu had 1 N at 1.88 Å and 3 S at 2.31 Å, and lies 0.8 Å off the site, and one C atom has moved 1.4 Å off its site.", "By these energies the crystal can't form from N₂ at 1000 K and 1 bar (−1.03 eV for N), so, of the growths that its competing phases allow, the one that needs the least of that gas is taken, whether or not it is the best. These energies put the crystal 282 meV per atom above its competing phases of other formulas, so it is taken as level with them, which narrows the chemical potentials' range or fixes them.", "The following capture's numbers are only for information, and aren't settled, since one of its two states is never stable. At a charge of 0 the defect can capture an electron from the conduction-band bottom, which frees 1.96 eV. The atoms then move, by 4.2 amu^½ Å in mass-weighted distance, and give 0.23 eV to phonons, so the emission peaks at 1.74 eV. Of that relaxation, 0.09 eV is the correction for the cell's size, mostly for the ions' polarisation beyond it. The motion and its forces are only those within the cell. By the forces that set off that motion, the phonons' mean energy is 44 meV, and so the Huang–Rhys factor is 5.2. That makes the band 0.23 eV wide at half its height in the cold, and 0.28 eV at 300 K. The two states' parabolas cross 3.4 eV up, which is the classical barrier to capture without light. Any error in HSE06's gap passes into these energies. This capture is at the level (0/−1), 1.23 eV above the valence-band top and 1.96 eV below the conduction-band bottom. That isn't among the levels above, since the state at a charge of 0 misses being stable by 0.04 eV where it comes nearest. In that state the hole traps itself. 38% of its orbital is on one S, with 48% in all on two Cu nearby. The S's 2 bonds to Cu, of 2.17 Å, shorten by 0.03 Å, and its bond to Mg, of 2.35 Å, hardly changes. The S moves 0.53 Å relative to those neighbours.", "At a charge of −1 at least one starting structure didn't settle, or rearranged the whole cell, and is left out.", "With the Fermi level at the valence-band top, the formation energy is 1.76 eV at a charge of 0. By these runs that charge is never stable.", "With the Fermi level less than 0.20 eV below the conduction-band bottom its energy is below zero, so it would form until it had pushed the Fermi level back. No growth is in equilibrium with so unstable a crystal. Its own atoms' chemical potentials are on average 0.28 eV higher than those that are used, and one element's may be many times that, which would shift the formation energies, but not the levels."]}, "run_times": {"this_property": ["Our DFT code, r²SCAN single point (8 atoms, 108 k-points): 6 s on 4 vCPUs (Intel Xeon 6975P-C).", "Our DFT code, HSE06 single point with band energies (8 atoms, 108 k-points, bands at 2 k-points): 28 s on 16 vCPUs (AMD EPYC).", "Our DFT code, r²SCAN single point with band energies (8 atoms, 192 k-points, bands at 4 k-points): 6 s on 4 vCPUs (Intel Xeon 6975P-C).", "Our DFT code, r²SCAN DFPT Γ-point phonons, permittivity and Born charges with their ground state (8 atoms, 147 k-points, further k-points of its own for the field's response): 1.9 min on 4 vCPUs (Intel Xeon Platinum 8259CL).", "pydefect, finite-size charge corrections, 16 runs: 2 to 4 s each on 4 vCPUs, summing to 38 s.", "Its runs, timed or not, include those on the perfect crystal, and any on an element, but not those behind its hull of competing phases."]}}